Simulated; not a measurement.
{"formula": "MnRh5In4", "space_group": "P4/mmm", "property": "plasma frequency and Fermi velocity", "method": {"name": "r²SCAN", "program": "The DFT code and BoltzTraP2 26.3.1", "known_error": "In our tests on 28 metals, its plasma frequencies missed the measured ones by 13% in the median and were mostly too high, most of all in the magnets Fe and FeSn, at 1.7 and 2.6 times the measured."}, "notes": ["BoltzTraP2 interpolated the bands from 330 irreducible k-points. The sums over the Fermi surface are at 300 K, without spin–orbit coupling. The plasma frequency is Drude's, unscreened. All electrons are taken to have one mean free path λ, which isn't calculated. Correlations that make electrons heavier are left out.", "These are the figures of the magnetic order that is given, and can change much with that order.", "The remaining notes are on the crystal's structure and ground state.", "r²SCAN can give a metal moments that are too large, or that the real one lacks, and can choose the wrong order."], "values": {"plasma_frequency_eV": 3.91, "rms_fermi_velocity_1e5_m_per_s": 6.35, "resistivity_times_mean_free_path_1e-16_ohm_m2": 22.8, "lowest_plasma_frequency_eV": 3.47, "highest_plasma_frequency_eV": 4.11, "resistivity_times_mean_free_path_along_best_axis_1e-16_ohm_m2": 20.1, "resistivity_times_mean_free_path_along_worst_axis_1e-16_ohm_m2": 30.9, "spin_polarisation_of_current_percent": 22}, "structure": {"cell": {"a": 3.179, "c": 15.816}, "sites": [["Mn", "1a", 0, 0, 0], ["Rh", "1d", 0.5, 0.5, 0.5], ["Rh", "2h", 0.5, 0.5, 0.0937], ["Rh", "2h", 0.5, 0.5, 0.2967], ["In", "2g", 0, 0, 0.192], ["In", "2g", 0, 0, 0.3976]], "relaxed_in": "r²SCAN", "starting_structure": "a calculated one from the Alexandria database"}, "ground_state": {"method": "r²SCAN", "program": "dft", "energy_above_hull_meV_per_atom": 17, "magnetic_order": "ferromagnetic"}, "notes_on_the_results": {"notes": ["The plasma frequency is 4.11 eV in the ab plane and 3.47 along c, with a root mean square of 3.91.", "The resistivity times λ is 20.1 × 10⁻¹⁶ Ω m² in the ab plane and 30.9 along c, with a harmonic mean of 22.8.", "The mean plasma frequency is 3.05 eV for the majority spin and 2.45 eV for the minority spin, which add in squares. In these sums the two spins have 0.13 and 0.10 states per eV and atom, with root-mean-square velocities of 6.66 and 5.94 × 10⁵ m/s. With one relaxation time, the current's spin polarisation is 22%, in favour of the majority spin."]}, "run_times": {"this_property": ["r²SCAN single point with band energies, 5 runs (10 atoms, 576 k-points, spin-polarised): from 13 s (bands at 63 k-points) to 31 s (bands at 320 k-points) on 16 vCPUs (AMD EPYC), summing to 1.9 min.", "BoltzTraP2, band interpolation and Boltzmann transport, 3 runs (10 atoms): from 8 s (20 bands, 63 irreducible k-points) to 12 s (23 bands, 144 irreducible k-points) on 4 vCPUs (AMD EPYC), summing to 31 s.", "Together these used 32 vCPU-minutes."]}}